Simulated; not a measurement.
{"formula": "YCu4In6", "space_group": "I-42m", "property": "optical response and colour of a metal", "method": {"name": "r²SCAN", "program": "dft", "known_error": "In our tests on 21 metals, its reflectance near 633 nm missed the measured one by 4 percentage points in the median, but by 19 to 28 in copper, TiN and AuAl₂, and in an earlier test by 38 in VN."}, "notes": ["The spectrum is that of independent particles, without local fields or spin–orbit coupling. The free electrons' damping isn't calculated, but taken as 0.1 eV. The transitions between bands are smeared by 0.1 eV, and their lifetimes, which would smooth peaks and dips, are left out.", "A reflectance is a flat surface's at normal incidence, and the colour is that of its mirror reflection in daylight. They and ε are means over polarisations. The film is free-standing and has that mean ε, and the sunlight is AM1.5G. The sphere is far smaller than the wavelength, and a value for a range is a mean over photon energy.", "r²SCAN puts the filled d bands of Cu too high, so any transitions from them begin too low, in a true metal by some tenths of an eV.", "The lowest plasmon is taken as the first energy at which ε₁ rises through zero with an ε₂ under 2, or under 5 if that zero is sharp. The strongest peak of energy loss can lie far higher. Over 8 eV ε₁ often grazes zero, so the plasmon can be many eV wide, and another zero could have counted. Its energy hasn't been tested against measurement."], "values": {"unscreened_plasma_energy_of_free_electrons_eV": 4.32, "least_unscreened_plasma_energy_over_polarisations_eV": 3.83, "polarisation_of_plasmon_and_onset": "across c", "lowest_plasmon_eV": 11.86, "interband_onset_eV": null, "reflectance_percent": {"450 nm": 72, "550 nm": 69, "633 nm": 70, "650 nm": 69}, "permittivity_at_633_nm": {"ε1": -14, "ε2": 35}, "interband_ε2": {"0.5 eV": 71, "0.75 eV": 62, "1 eV": 50, "1.25 eV": 38, "1.5 eV": 36, "2 eV": 33, "3 eV": 11, "5 eV": 4.6}, "plasmonic_quality_−ε1/ε2_at_633_nm": 0.38, "colour_CIELAB": {"L*": 87, "a*": 0, "b*": -1, "C*": 1}, "sunlight_absorbed_by_an_opaque_piece_percent": 31, "daylight_through_a_10_nm_film_percent": 13, "width_of_hyperbolic_range_eV": 0.0, "absorption_of_a_small_sphere_in_water_um2_per_um3": {"400 to 700 nm": 11, "700 to 1350 nm": 3.5}, "mean_interband_ε2_from_800_to_2500_nm": 50}, "structure": {"cell": {"a": 6.764, "c": 9.638}, "sites": [["Y", "2a", 0, 0, 0], ["Cu", "8i", 0.16, 0.16, 0.4327], ["In", "4c", 0, 0.5, 0], ["In", "8i", 0.1878, 0.1878, 0.7148]], "relaxed_in": "r²SCAN", "starting_structure": "a calculated one from the Alexandria database"}, "ground_state": {"method": "r²SCAN", "program": "dft", "energy_above_hull_meV_per_atom": 44, "magnetic_order": "none"}, "notes_on_the_results": {"notes": ["The free electrons' plasma energy is 4.32 eV (4.5 across c and 3.8 along c). The plasmon is given for light polarised across c, where the crystal conducts best. With the transitions between bands, the lowest plasmon lies at 11.86 eV, where that polarisation's ε₁ rises through zero and ε₂, with the free electrons' part, is 0.44.", "For light polarised across c, the ε₂ of the transitions between bands is already over 1 at 0.3 eV, the lowest energy that is looked at, so no onset is given. A clear window, in which it stays under 1 just above the plasmon, is looked for only where the plasmon lies under 5 eV.", "The absorption of a small sphere of it in water has no strong, clear peak between 0.5 and 5 eV, but rises to 102 μm² per μm³ by 5 eV. The sphere's plasmon needs ε₁ near −3.5 and a small ε₂.", "From 0.60 eV to 1.06 eV, ε₁ is negative for one polarisation and positive for another, and that is the widest of several such stretches. But to count as hyperbolic it has to be larger in size than ε₂ in both, and no such range is 0.05 eV wide. Within that stretch it comes nearest at 0.84 eV, where ε is −28 + 59i across c and 11 + 59i along c."]}, "run_times": {"this_property": ["r²SCAN single point with independent-particle optics (11 atoms, 7×7×7 k-mesh, 153 bands, k·p interpolation between the k-points): 2.3 min on 4 vCPUs (Intel Xeon)."]}}